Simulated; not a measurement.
{"formula": "TaRh5Al4", "space_group": "P4/mmm", "property": "electric field gradients and quadrupole couplings", "method": {"name": "r²SCAN", "program": "dft", "known_error": "In our tests on 74 crystals, 83 quadrupole couplings of various elements lay typically 10% from the measured ones, and within 25% four times in five, though small ones can be far off."}, "notes": ["The gradients are for atoms at rest. Vzz is the tensor's principal value of largest size. A coupling is the size of eQVzz/h, for the isotope's tabulated quadrupole moment Q (Stone, IAEA, INDC(NDS)-0833, 2021). A site's number counts its element's sites in the structure's order.", "Spin–orbit coupling is left out, which can move the gradients at and beside Ta. In our tests it moved some heavy elements' by next to nothing, and Bi's in Bi₂Se₃ by over half."], "caution": "Some of these results are doubtful; see the notes after them.", "values": {"sites": {"Ta": {"Vzz_1e21_V_per_m2": -1.76, "asymmetry": 0.0, "isotope": "181Ta", "quadrupole_coupling_size_MHz": 135, "highest_NQR_line_MHz": 28.9}, "Rh1": {"Vzz_1e21_V_per_m2": 1.96, "asymmetry": 0.0}, "Rh2": {"Vzz_1e21_V_per_m2": -0.7, "asymmetry": 0.0}, "Rh3": {"Vzz_1e21_V_per_m2": 1.38, "asymmetry": 0.0}, "Al1": {"Vzz_1e21_V_per_m2": -0.23, "asymmetry": 0.0, "Vzz_axis": "along c", "isotope": "27Al", "quadrupole_coupling_size_MHz": 0.798, "highest_NQR_line_MHz": 0.239}, "Al2": {"Vzz_1e21_V_per_m2": 0.07, "asymmetry": 0.0, "Vzz_axis": "along c", "isotope": "27Al", "quadrupole_coupling_size_MHz": 0.257, "highest_NQR_line_MHz": 0.077}}}, "structure": {"cell": {"a": 2.927, "c": 15.944}, "sites": [["Ta", "1a", 0, 0, 0], ["Rh", "1d", 0.5, 0.5, 0.5], ["Rh", "2h", 0.5, 0.5, 0.1196], ["Rh", "2h", 0.5, 0.5, 0.3113], ["Al", "2g", 0, 0, 0.2128], ["Al", "2g", 0, 0, 0.4046]], "relaxed_in": "r²SCAN", "starting_structure": "a guess, made by putting other elements into a known structure and scaling its cell"}, "ground_state": {"method": "r²SCAN", "program": "dft", "energy_above_hull_meV_per_atom": 0, "magnetic_order": "none"}, "notes_on_the_results": {"notes": ["By Löwdin's projections, Al1's p orbital along the axis of Vzz holds 0.79 electrons, and the two across it 0.73 each on average; Al2's p orbital along the axis of Vzz holds 0.72 electrons, and the two across it 0.72 each on average. These counts move charge from anions to cations, so they compare only between sites with like neighbours, and to about 0.03 electron. In our tests an imbalance of under 0.2 electron followed the gradient poorly.", "At Ta, Rh1, Rh2 and Rh3, a coarser mesh of k-points may change the gradient by up to a quarter, or by 0.04 × 10²¹ V/m² where it is small."]}, "run_times": {"this_property": ["r²SCAN single point with electric field gradients (10 atoms, 2,904 k-points): 12 s on 16 vCPUs (AMD EPYC).", "r²SCAN single point with electric field gradients (10 atoms, 1,350 k-points): 34 s on 4 vCPUs (Intel Xeon).", "r²SCAN single point (10 atoms, 676 k-points): 19 s on 4 vCPUs (AMD EPYC).", "Together these used 6.7 vCPU-minutes."]}}